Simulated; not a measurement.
{"formula": "Pd15CuZn4", "space_group": "P4/mmm", "property": "orbital make-up of the electronic states", "method": {"name": "r²SCAN, with Löwdin's projections of the states", "program": "our DFT code", "known_error": "In our tests on 61 crystals, our DFT code and VASP agreed within 0.05 eV on a centre and 1 point on a share nine times in ten, but another choice of orbitals often changes a share by 10 to 60% of itself, and typically moves a centre by 0.1 eV, or by 0.3 for an early metal's d and 0.7 for a metal's p."}, "notes": ["Our DFT code projects the states on free atoms' orbitals, made orthogonal by Löwdin's method, and our own script averages over energy, so counts and shares are approximate.", "A shell's centre is the mean energy of the middle 80% of its filled states, over all its element's atoms, and its marks are the means around their 10% and 90% points. Its count includes its share of the bonds, so a formally empty shell has one too.", "In our tests against measurement (in arXiv:1505.05245 and arXiv:2007.11150), r²SCAN put the d states of Zn and Cd 1.6 to 3.2 eV too high.", "Energies are from the Fermi level, and states are counted down to −12 eV, or −17 for Zn 3d. A shell may have gaps between its marks, so its centre is a mean and needn't be a level. Weight in a distant band can pull a mark far out, and the centre too.", "Densities of states are of both spins, and are converged to about 5%, except beside narrow peaks and in dips. Those at the Fermi level are averaged over about 0.1 eV, so beside a steep edge they take in its tail.", "The rest of the states lies in shells that aren't named, such as most elements' outer s, or in no orbital, as between the atoms. Most metals' empty p shells aren't projected on, so their neighbours' counts and shares take in part of that weight."], "values": {"filled_shells": {"Pd 4d": {"electrons_per_atom": 9.4, "centre_eV": -2.65, "lower_mark_eV": -4.6, "upper_mark_eV": -0.8}, "Cu 3d": {"electrons_per_atom": 9.7, "centre_eV": -2.19, "lower_mark_eV": -3.8, "upper_mark_eV": -0.9}, "Zn 3d": {"electrons_per_atom": 10.0, "centre_eV": -7.02, "lower_mark_eV": -7.1, "upper_mark_eV": -6.4}}, "states_at_the_fermi_level_per_eV_per_atom": 1.02, "mean_states_per_eV_per_atom_in_ranges_from_the_fermi_level": {"−1.5 to 0 eV": 1.46, "−0.3 to 0 eV": 1.05, "0 to 0.3 eV": 0.72, "0 to 1.5 eV": 0.35}, "shares_at_the_fermi_level_percent": {"Pd 4d": 84, "Cu 3d": 1, "the rest": 15}, "states_at_the_fermi_level_per_eV_per_atom_of_its_element": {"Pd 4d": 1.13, "Cu 3d": 0.16, "Zn 3d": 0.015}}, "structure": {"cell": {"a": 3.863, "c": 19.344}, "sites": [["Pd", "1a", 0, 0, 0], ["Pd", "2e", 0, 0.5, 0.5], ["Pd", "2g", 0, 0, 0.1983], ["Pd", "2g", 0, 0, 0.3993], ["Pd", "4i", 0, 0.5, 0.0986], ["Pd", "4i", 0, 0.5, 0.2989], ["Cu", "1c", 0.5, 0.5, 0], ["Zn", "2h", 0.5, 0.5, 0.199], ["Zn", "2h", 0.5, 0.5, 0.3996]], "relaxed_in": "r²SCAN", "starting_structure": "a calculated one from the Alexandria database"}, "ground_state": {"method": "r²SCAN", "program": "our DFT code", "energy_above_hull_meV_per_atom": 37, "magnetic_order": "none"}, "notes_on_the_results": {"notes": ["Within 1.5 eV of the Fermi level the density of states, per eV and atom and averaged over about 0.1 eV, is highest (2.48) at −1.45 eV. Within 1.5 eV of the Fermi level it is lowest (0.16) at the upper end of that range."]}, "run_times": {"this_property": ["Our DFT code, r²SCAN single point with density of states (20 atoms, 243 k-points, 1,156-point k-mesh for the density of states): 2.0 min on 16 vCPUs (Intel Xeon)."]}}